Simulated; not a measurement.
{"material": "amorphous Ti₀.₈Si₀.₂O₁.₇₁N₀.₁₉ on 4H-SiC", "family": "amorphous insulators on GaN and silicon carbide", "design": {"channel": "4H-SiC", "host": "Ti", "guest": "Si", "share": 0.2, "nitrogen": 0.1}, "what": "one periodic stack of amorphous Ti₀.₈Si₀.₂O₁.₇₁N₀.₁₉ and 4H-SiC(0001), with two interfaces", "formula": "Ti28C120H24N8O70Si127", "method": "Quenched from the melt with the learned potential PET-MAD, and partly relaxed in r²SCAN with the channel's inner planes held. The barriers use this stack's line-up, HSE06 edges for the channel, and dielectric-dependent PBE0 edges for the vibrating glass. The channel is two mirrored halves, whose backs are capped with hydrogen and face each other across a gap.", "check_against_measurements": {"summary": "Barriers for holes were compared with 18 photoemission values from three groups, mostly of simple oxides on GaN. A change of insulator within one group's values was 0.63 eV off, against 1.03 eV for predicting no change, but among the metal oxides alone it was hardly better than predicting no change. Barriers for electrons failed the same check (1.6 eV off, no better than no change), and oxynitrides, the interface's own dipole and the other properties are unchecked.", "properties": {"barrier for holes": {"bar": "missed, with an error in a change of 0.63 eV, where 0.5 was allowed and predicting no change gives 1.03", "least_change_taken_as_resolved": "0.65 eV"}}, "failed": {"barrier for electrons": "an error in a change of 1.63 eV, against a bar of 0.50 and 1.60 for predicting no change"}}, "known_limit": "Against 12 measured cases on GaN and SiC, ten of this method's conduction edges were within about 0.8 eV, as often high as low. MgO's was about 3 eV too low, and that of an oxide of Al and Ti 1.5 eV too high. So a change in the barrier for electrons between insulators was no better than predicting none.", "caveats": ["By our own rule, a cell is partly crystallised if its cations' strongest Bragg peak is over half a perfect crystal's. Glassy ones have 0.15 to 0.4 of it, and some lie between.", "The hybrid's gaps of these glasses can miss those of real films by about 2 eV either way. Silica's is 9.9 eV against a measured 8.9 (Afanas'ev and Stesmans, 2000), and MgO's barriers on GaN are 2.3 eV for holes and 0.1 for electrons, against a measured 1.2 and 2.8 (Supardan and colleagues, 2019)."], "quench_ps": 13.8, "partly_crystallised": false, "strongest_bragg_peak_of_the_cations": 0.195, "barriers_ev": {"electrons": -0.063, "holes": 1.588}, "r2scan_gap_at_one_k_point_ev": 1.775, "largest_force_left_ev_angstrom": 0.36, "structure_from_learned_potential": {"lattice_angstrom": [[9.228, 5.328, 0.0], [-9.228, 5.328, 0.0], [0.0, 0.0, 44.504]], "sites_fractional": [["Si", 0.9939, 0.4991, 0.6172], ["Si", 0.1638, 0.836, 0.6147], ["Si", 0.9972, 0.9998, 0.6161], ["Si", 0.1589, 0.3248, 0.6185], ["Si", 0.3279, 0.667, 0.6167], ["Si", 0.3312, 0.1657, 0.6149], ["Si", 0.4954, 0.4975, 0.614], ["Si", 0.6612, 0.8322, 0.6177], ["Si", 0.496, 0.002, 0.6161], ["Si", 0.6599, 0.3317, 0.616], ["Si", 0.8293, 0.666, 0.6134], ["Si", 0.8253, 0.166, 0.6169], ["C", 0.1613, 0.6659, 0.6023], ["C", 0.3304, 0.9996, 0.6007], ["C", 0.1635, 0.1648, 0.6016], ["C", 0.3261, 0.4969, 0.6033], ["C", 0.4966, 0.8331, 0.6027], ["C", 0.4963, 0.3323, 0.6006], ["C", 0.662, 0.6672, 0.6012], ["C", 0.8287, 0.9993, 0.6032], ["C", 0.6626, 0.1675, 0.6011], ["C", 0.8285, 0.4978, 0.6018], ["C", 0.9962, 0.8333, 0.601], ["C", 0.9962, 0.3323, 0.6034], ["Si", 0.1657, 0.6663, 0.5596], ["Si", 0.3331, 0.0, 0.5589], ["Si", 0.166, 0.1665, 0.5594], ["Si", 0.3313, 0.499, 0.5599], ["Si", 0.4997, 0.8334, 0.5598], ["Si", 0.4996, 0.3329, 0.5588], ["Si", 0.6658, 0.6673, 0.559], ["Si", 0.8322, 0.9998, 0.56], ["Si", 0.6661, 0.1669, 0.5593], ["Si", 0.8325, 0.499, 0.5593], ["Si", 0.9997, 0.8338, 0.5588], ["Si", 0.9994, 0.3331, 0.5602], ["C", 0.1667, 0.5, 0.5452], ["C", 0.3333, 0.8333, 0.5452], ["C", 0.1667, 1.0, 0.5452], ["C", 0.3333, 0.3333, 0.5452], ["C", 0.5, 0.6667, 0.5452], ["C", 0.5, 0.1667, 0.5452], ["C", 0.6667, 0.5, 0.5452], ["C", 0.8333, 0.8333, 0.5452], ["C", 0.6667, 1.0, 0.5452], ["C", 0.8333, 0.3333, 0.5452], ["C", 0.0, 0.6667, 0.5452], ["C", 0.0, 0.1667, 0.5452], ["Si", 0.1667, 0.5, 0.5026], ["Si", 0.3333, 0.8333, 0.5026], ["Si", 0.1667, 1.0, 0.5026], ["Si", 0.3333, 0.3333, 0.5026], ["Si", 0.5, 0.6667, 0.5026], ["Si", 0.5, 0.1667, 0.5026], ["Si", 0.6667, 0.5, 0.5026], ["Si", 0.8333, 0.8333, 0.5026], ["Si", 0.6667, 1.0, 0.5026], ["Si", 0.8333, 0.3333, 0.5026], ["Si", 0.0, 0.6667, 0.5026], ["Si", 0.0, 0.1667, 0.5026], ["C", 0.1667, 0.6667, 0.4884], ["C", 0.3333, 0.0, 0.4884], ["C", 0.1667, 0.1667, 0.4884], ["C", 0.3333, 0.5, 0.4884], ["C", 0.5, 0.8333, 0.4884], ["C", 0.5, 0.3333, 0.4884], ["C", 0.6667, 0.6667, 0.4884], ["C", 0.8333, 0.0, 0.4884], ["C", 0.6667, 0.1667, 0.4884], ["C", 0.8333, 0.5, 0.4884], ["C", 0.0, 0.8333, 0.4884], ["C", 0.0, 0.3333, 0.4884], ["Si", 0.1667, 0.6667, 0.446], ["Si", 0.3333, 0.0, 0.446], ["Si", 0.1667, 0.1667, 0.446], ["Si", 0.3333, 0.5, 0.446], ["Si", 0.5, 0.8333, 0.446], ["Si", 0.5, 0.3333, 0.446], ["Si", 0.6667, 0.6667, 0.446], ["Si", 0.8333, 0.0, 0.446], ["Si", 0.6667, 0.1667, 0.446], ["Si", 0.8333, 0.5, 0.446], ["Si", 0.0, 0.8333, 0.446], ["Si", 0.0, 0.3333, 0.446], ["C", 1.0, 0.5, 0.432], ["C", 0.1667, 0.8333, 0.432], ["C", 0.0, 0.0, 0.432], ["C", 0.1667, 0.3333, 0.432], ["C", 0.3333, 0.6667, 0.432], ["C", 0.3333, 0.1667, 0.432], ["C", 0.5, 0.5, 0.432], ["C", 0.6667, 0.8333, 0.432], ["C", 0.5, 1.0, 0.432], ["C", 0.6667, 0.3333, 0.432], ["C", 0.8333, 0.6667, 0.432], ["C", 0.8333, 0.1667, 0.432], ["Si", 1.0, 0.5, 0.3895], ["Si", 0.1667, 0.8333, 0.3895], ["Si", 0.0, 0.0, 0.3895], ["Si", 0.1667, 0.3333, 0.3895], ["Si", 0.3333, 0.6667, 0.3895], ["Si", 0.3333, 0.1667, 0.3895], ["Si", 0.5, 0.5, 0.3895], ["Si", 0.6667, 0.8333, 0.3895], ["Si", 0.5, 1.0, 0.3895], ["Si", 0.6667, 0.3333, 0.3895], ["Si", 0.8333, 0.6667, 0.3895], ["Si", 0.8333, 0.1667, 0.3895], ["C", 0.1667, 0.6667, 0.3753], ["C", 0.3333, 0.0, 0.3753], ["C", 0.1667, 0.1667, 0.3753], ["C", 0.3333, 0.5, 0.3753], ["C", 0.5, 0.8333, 0.3753], ["C", 0.5, 0.3333, 0.3753], ["C", 0.6667, 0.6667, 0.3753], ["C", 0.8333, 0.0, 0.3753], ["C", 0.6667, 0.1667, 0.3753], ["C", 0.8333, 0.5, 0.3753], ["C", 0.0, 0.8333, 0.3753], ["C", 0.0, 0.3333, 0.3753], ["H", 0.1667, 0.6667, 0.3512], ["H", 0.3333, 0.0, 0.3512], ["H", 0.1667, 0.1667, 0.3512], ["H", 0.3333, 0.5, 0.3512], ["H", 0.5, 0.8333, 0.3512], ["H", 0.5, 0.3333, 0.3512], ["H", 0.6667, 0.6667, 0.3512], ["H", 0.8333, 0.0, 0.3512], ["H", 0.6667, 0.1667, 0.3512], ["H", 0.8333, 0.5, 0.3512], ["H", 0.0, 0.8333, 0.3512], ["H", 0.0, 0.3333, 0.3512], ["Si", 0.0023, 0.5034, 0.0021], ["Si", 0.1737, 0.8383, 0.9991], ["Si", 0.0001, 0.0016, 0.9975], ["Si", 0.1636, 0.3355, 0.0002], ["Si", 0.342, 0.672, 0.9976], ["Si", 0.3343, 0.1685, 0.0013], ["Si", 0.5035, 0.5014, 0.9996], ["Si", 0.6709, 0.8376, 0.0013], ["Si", 0.5016, 0.0013, 1.0], ["Si", 0.6641, 0.3308, 0.0027], ["Si", 0.8337, 0.6644, 0.9988], ["Si", 0.8341, 0.1726, 0.9994], ["C", 0.173, 0.6708, 0.013], ["C", 0.3364, 0.003, 0.0148], ["C", 0.1658, 0.168, 0.0131], ["C", 0.3357, 0.5021, 0.0124], ["C", 0.5026, 0.8355, 0.0143], ["C", 0.4995, 0.3356, 0.015], ["C", 0.6694, 0.6685, 0.0136], ["C", 0.837, 0.0051, 0.0133], ["C", 0.6666, 0.1659, 0.0148], ["C", 0.8331, 0.5004, 0.0146], ["C", 0.0013, 0.8338, 0.0119], ["C", 1.0, 0.3353, 0.0156], ["Si", 0.1687, 0.6679, 0.0561], ["Si", 0.3339, 0.0003, 0.0568], ["Si", 0.1658, 0.1665, 0.0562], ["Si", 0.3338, 0.5007, 0.0559], ["Si", 0.5, 0.8336, 0.0566], ["Si", 0.4996, 0.3338, 0.0571], ["Si", 0.6672, 0.6668, 0.0564], ["Si", 0.8344, 0.0013, 0.0562], ["Si", 0.6667, 0.1661, 0.0569], ["Si", 0.8333, 0.5003, 0.0569], ["Si", 0.0001, 0.8335, 0.0556], ["Si", 0.9997, 0.3332, 0.0571], ["C", 0.1667, 0.5, 0.0706], ["C", 0.3333, 0.8333, 0.0706], ["C", 0.1667, 1.0, 0.0706], ["C", 0.3333, 0.3333, 0.0706], ["C", 0.5, 0.6667, 0.0706], ["C", 0.5, 0.1667, 0.0706], ["C", 0.6667, 0.5, 0.0706], ["C", 0.8333, 0.8333, 0.0706], ["C", 0.6667, 1.0, 0.0706], ["C", 0.8333, 0.3333, 0.0706], ["C", 0.0, 0.6667, 0.0706], ["C", 0.0, 0.1667, 0.0706], ["Si", 0.1667, 0.5, 0.1132], ["Si", 0.3333, 0.8333, 0.1132], ["Si", 0.1667, 1.0, 0.1132], ["Si", 0.3333, 0.3333, 0.1132], ["Si", 0.5, 0.6667, 0.1132], ["Si", 0.5, 0.1667, 0.1132], ["Si", 0.6667, 0.5, 0.1132], ["Si", 0.8333, 0.8333, 0.1132], ["Si", 0.6667, 1.0, 0.1132], ["Si", 0.8333, 0.3333, 0.1132], ["Si", 0.0, 0.6667, 0.1132], ["Si", 0.0, 0.1667, 0.1132], ["C", 0.1667, 0.6667, 0.1273], ["C", 0.3333, 0.0, 0.1273], ["C", 0.1667, 0.1667, 0.1273], ["C", 0.3333, 0.5, 0.1273], ["C", 0.5, 0.8333, 0.1273], ["C", 0.5, 0.3333, 0.1273], ["C", 0.6667, 0.6667, 0.1273], ["C", 0.8333, 0.0, 0.1273], ["C", 0.6667, 0.1667, 0.1273], ["C", 0.8333, 0.5, 0.1273], ["C", 0.0, 0.8333, 0.1273], ["C", 0.0, 0.3333, 0.1273], ["Si", 0.1667, 0.6667, 0.1697], ["Si", 0.3333, 0.0, 0.1697], ["Si", 0.1667, 0.1667, 0.1697], ["Si", 0.3333, 0.5, 0.1697], ["Si", 0.5, 0.8333, 0.1697], ["Si", 0.5, 0.3333, 0.1697], ["Si", 0.6667, 0.6667, 0.1697], ["Si", 0.8333, 0.0, 0.1697], ["Si", 0.6667, 0.1667, 0.1697], ["Si", 0.8333, 0.5, 0.1697], ["Si", 0.0, 0.8333, 0.1697], ["Si", 0.0, 0.3333, 0.1697], ["C", 1.0, 0.5, 0.1838], ["C", 0.1667, 0.8333, 0.1838], ["C", 0.0, 0.0, 0.1838], ["C", 0.1667, 0.3333, 0.1838], ["C", 0.3333, 0.6667, 0.1838], ["C", 0.3333, 0.1667, 0.1838], ["C", 0.5, 0.5, 0.1838], ["C", 0.6667, 0.8333, 0.1838], ["C", 0.5, 1.0, 0.1838], ["C", 0.6667, 0.3333, 0.1838], ["C", 0.8333, 0.6667, 0.1838], ["C", 0.8333, 0.1667, 0.1838], ["Si", 1.0, 0.5, 0.2263], ["Si", 0.1667, 0.8333, 0.2263], ["Si", 0.0, 0.0, 0.2263], ["Si", 0.1667, 0.3333, 0.2263], ["Si", 0.3333, 0.6667, 0.2263], ["Si", 0.3333, 0.1667, 0.2263], ["Si", 0.5, 0.5, 0.2263], ["Si", 0.6667, 0.8333, 0.2263], ["Si", 0.5, 1.0, 0.2263], ["Si", 0.6667, 0.3333, 0.2263], ["Si", 0.8333, 0.6667, 0.2263], ["Si", 0.8333, 0.1667, 0.2263], ["C", 0.1667, 0.6667, 0.2405], ["C", 0.3333, 0.0, 0.2405], ["C", 0.1667, 0.1667, 0.2405], ["C", 0.3333, 0.5, 0.2405], ["C", 0.5, 0.8333, 0.2405], ["C", 0.5, 0.3333, 0.2405], ["C", 0.6667, 0.6667, 0.2405], ["C", 0.8333, 0.0, 0.2405], ["C", 0.6667, 0.1667, 0.2405], ["C", 0.8333, 0.5, 0.2405], ["C", 0.0, 0.8333, 0.2405], ["C", 0.0, 0.3333, 0.2405], ["H", 0.1667, 0.6667, 0.2645], ["H", 0.3333, 0.0, 0.2645], ["H", 0.1667, 0.1667, 0.2645], ["H", 0.3333, 0.5, 0.2645], ["H", 0.5, 0.8333, 0.2645], ["H", 0.5, 0.3333, 0.2645], ["H", 0.6667, 0.6667, 0.2645], ["H", 0.8333, 0.0, 0.2645], ["H", 0.6667, 0.1667, 0.2645], ["H", 0.8333, 0.5, 0.2645], ["H", 0.0, 0.8333, 0.2645], ["H", 0.0, 0.3333, 0.2645], ["Ti", 0.7363, 0.9504, 0.7064], ["O", 0.0023, 0.9969, 0.6528], ["O", 0.7209, 0.3685, 0.8609], ["O", 0.1646, 0.8553, 0.6514], ["O", 0.0598, 0.2901, 0.8122], ["Ti", 0.4211, 0.8132, 0.7882], ["Ti", 0.8275, 0.3851, 0.7502], ["O", 0.0034, 0.4965, 0.9654], ["O", 0.3485, 0.2198, 0.8702], ["O", 0.8911, 0.565, 0.7669], ["O", 0.0836, 0.99, 0.8522], ["O", 0.4343, 0.6566, 0.7023], ["Ti", 0.1305, 0.3583, 0.8882], ["O", 0.8785, 0.0244, 0.7864], ["O", 0.9955, 0.6813, 0.6972], ["O", 0.1489, 0.5541, 0.7002], ["Ti", 0.0028, 0.842, 0.681], ["O", 0.7865, 0.6689, 0.8558], ["O", 0.5022, 0.1503, 0.8425], ["O", 0.6012, 0.88, 0.8013], ["O", 0.9417, 0.2954, 0.8646], ["O", 0.2884, 0.7378, 0.8177], ["O", 0.5082, 0.4944, 0.6508], ["O", 0.138, 0.3408, 0.9637], ["O", 0.4505, 0.4611, 0.7531], ["Ti", 0.4882, 0.3417, 0.6796], ["O", 0.9251, 0.0836, 0.703], ["O", 0.1812, 0.9946, 0.9138], ["O", 0.4921, 0.1446, 0.9123], ["N", 0.64, 0.2581, 0.7675], ["O", 0.3213, 0.2979, 0.7], ["Ti", 0.6983, 0.472, 0.9398], ["Ti", 0.5277, 0.2758, 0.8812], ["Ti", 0.4993, 0.6451, 0.7397], ["O", 0.0465, 0.1642, 0.9017], ["Ti", 0.9973, 0.8006, 0.8631], ["O", 0.8551, 0.4006, 0.7078], ["Ti", 0.5434, 0.8456, 0.9399], ["O", 0.5549, 0.7235, 0.9075], ["N", 0.7588, 0.735, 0.7988], ["Si", 0.2174, 0.0434, 0.7768], ["N", 0.492, 0.0155, 0.6541], ["Si", 0.6703, 0.6067, 0.8264], ["O", 0.6209, 0.4447, 0.8158], ["O", 0.3341, 0.1634, 0.9643], ["Si", 0.9997, 0.3538, 0.9507], ["O", 0.6742, 0.8442, 0.9642], ["O", 0.994, 0.6221, 0.8806], ["Si", 0.306, 0.6829, 0.689], ["Si", 0.9473, 0.3265, 0.8281], ["Ti", 0.885, 0.4279, 0.8826], ["N", 0.5079, 0.0019, 0.9605], ["Ti", 0.1546, 0.6529, 0.8463], ["O", 0.2828, 0.0243, 0.8076], ["Ti", 0.0187, 0.2047, 0.7745], ["O", 0.9965, 0.4963, 0.8277], ["O", 0.009, 0.7393, 0.8234], ["N", 0.1546, 0.0058, 0.6975], ["O", 0.1907, 0.1814, 0.7808], ["O", 0.1425, 0.293, 0.6548], ["Si", 0.9914, 0.5309, 0.6898], ["O", 0.6565, 0.0084, 0.9147], ["Ti", 0.697, 0.774, 0.8726], ["O", 0.3757, 0.6625, 0.7634], ["Ti", 0.3232, 0.0244, 0.9401], ["O", 0.9817, 0.5, 0.6536], ["Ti", 0.649, 0.1577, 0.676], ["O", 0.3774, 0.6904, 0.9608], ["O", 0.8798, 0.8447, 0.8963], ["O", 0.4278, 0.9484, 0.7633], ["O", 0.8173, 0.8023, 0.6973], ["O", 0.9357, 0.3113, 0.7623], ["Ti", 0.3202, 0.9912, 0.6792], ["O", 0.8287, 0.6727, 0.6505], ["N", 0.84, 0.2034, 0.9609], ["O", 0.2024, 0.8605, 0.9629], ["O", 0.9952, 0.0008, 0.9607], ["O", 0.6639, 0.8239, 0.7385], ["N", 0.5835, 0.461, 0.9062], ["O", 0.613, 0.5061, 0.7003], ["O", 0.0278, 0.4019, 0.9155], ["Ti", 0.1069, 0.1574, 0.6866], ["O", 0.7818, 0.2352, 0.8166], ["Ti", 0.4718, 0.5302, 0.9226], ["O", 0.2021, 0.5345, 0.8665], ["Ti", 0.5248, 0.1107, 0.7412], ["O", 0.5193, 0.4991, 0.9624], ["O", 0.298, 0.4156, 0.9087], ["Ti", 0.9342, 0.7305, 0.7865], ["O", 0.3421, 0.1711, 0.6516], ["O", 0.6428, 0.3177, 0.9659], ["O", 0.6549, 0.8149, 0.6551], ["O", 0.4876, 0.1746, 0.6999], ["O", 0.7997, 0.1626, 0.6532], ["Si", 0.7572, 0.8942, 0.8069], ["Ti", 0.3042, 0.287, 0.7431], ["O", 0.6463, 0.3266, 0.6532], ["Ti", 0.6362, 0.2762, 0.8161], ["O", 0.3217, 0.8387, 0.6985], ["Ti", 0.0163, 0.0034, 0.9192], ["O", 0.8171, 0.6364, 0.9618], ["O", 0.1279, 0.2641, 0.7354], ["O", 0.7729, 0.3677, 0.9181], ["O", 0.0727, 0.8945, 0.7676], ["N", 0.6529, 0.0662, 0.7134], ["O", 0.3189, 0.6702, 0.653], ["Ti", 0.6634, 0.153, 0.936], ["O", 0.5568, 0.6377, 0.8457], ["Ti", 0.2745, 0.0389, 0.8481], ["Ti", 0.6798, 0.6617, 0.674], ["O", 0.211, 0.8532, 0.8635], ["O", 0.3383, 0.1227, 0.7497], ["O", 0.7716, 0.916, 0.8445]]}, "structure_after_r2scan": {"lattice_angstrom": [[9.228, 5.328, 0.0], [-9.228, 5.328, 0.0], [0.0, 0.0, 44.504]], "sites_fractional": [["Si", 0.9959, 0.4987, 0.6169], ["Si", 0.1655, 0.8342, 0.615], ["Si", 0.9995, 0.9994, 0.616], ["Si", 0.1622, 0.3262, 0.6179], ["Si", 0.3297, 0.666, 0.6164], ["Si", 0.3325, 0.1655, 0.6158], ["Si", 0.4984, 0.4966, 0.6146], ["Si", 0.6597, 0.8275, 0.6153], ["Si", 0.499, 0.0004, 0.616], ["Si", 0.6618, 0.3301, 0.6166], ["Si", 0.8291, 0.6666, 0.6144], ["Si", 0.8285, 0.1654, 0.6166], ["C", 0.1629, 0.6648, 0.6023], ["C", 0.332, 0.9993, 0.6014], ["C", 0.1653, 0.1645, 0.6017], ["C", 0.3293, 0.4972, 0.6034], ["C", 0.4962, 0.8318, 0.6018], ["C", 0.4978, 0.3307, 0.6012], ["C", 0.6631, 0.6643, 0.6004], ["C", 0.8304, 0.998, 0.6031], ["C", 0.6649, 0.1668, 0.6014], ["C", 0.8296, 0.4983, 0.6027], ["C", 0.9977, 0.8322, 0.6016], ["C", 0.9982, 0.3323, 0.6033], ["Si", 0.166, 0.6662, 0.5595], ["Si", 0.3333, 0.0001, 0.5592], ["Si", 0.1665, 0.1663, 0.5594], ["Si", 0.3322, 0.4991, 0.5599], ["Si", 0.4992, 0.8332, 0.5594], ["Si", 0.4997, 0.3325, 0.5591], ["Si", 0.6659, 0.6661, 0.5587], ["Si", 0.8328, 0.9998, 0.5598], ["Si", 0.6663, 0.1669, 0.5593], ["Si", 0.8324, 0.4992, 0.5596], ["Si", 0.9997, 0.8333, 0.5591], ["Si", 0.9999, 0.3332, 0.5601], ["C", 0.1667, 0.5, 0.5452], ["C", 0.3333, 0.8333, 0.5452], ["C", 0.1667, 1.0, 0.5452], ["C", 0.3333, 0.3333, 0.5452], ["C", 0.5, 0.6667, 0.5452], ["C", 0.5, 0.1667, 0.5452], ["C", 0.6667, 0.5, 0.5452], ["C", 0.8333, 0.8333, 0.5452], ["C", 0.6667, 1.0, 0.5452], ["C", 0.8333, 0.3333, 0.5452], ["C", 0.0, 0.6667, 0.5452], ["C", 0.0, 0.1667, 0.5452], ["Si", 0.1667, 0.5, 0.5026], ["Si", 0.3333, 0.8333, 0.5026], ["Si", 0.1667, 1.0, 0.5026], ["Si", 0.3333, 0.3333, 0.5026], ["Si", 0.5, 0.6667, 0.5026], ["Si", 0.5, 0.1667, 0.5026], ["Si", 0.6667, 0.5, 0.5026], ["Si", 0.8333, 0.8333, 0.5026], ["Si", 0.6667, 1.0, 0.5026], ["Si", 0.8333, 0.3333, 0.5026], ["Si", 0.0, 0.6667, 0.5026], ["Si", 0.0, 0.1667, 0.5026], ["C", 0.1667, 0.6667, 0.4884], ["C", 0.3333, 0.0, 0.4884], ["C", 0.1667, 0.1667, 0.4884], ["C", 0.3333, 0.5, 0.4884], ["C", 0.5, 0.8333, 0.4884], ["C", 0.5, 0.3333, 0.4884], ["C", 0.6667, 0.6667, 0.4884], ["C", 0.8333, 0.0, 0.4884], ["C", 0.6667, 0.1667, 0.4884], ["C", 0.8333, 0.5, 0.4884], ["C", 0.0, 0.8333, 0.4884], ["C", 0.0, 0.3333, 0.4884], ["Si", 0.1667, 0.6667, 0.446], ["Si", 0.3333, 0.0, 0.446], ["Si", 0.1667, 0.1667, 0.446], ["Si", 0.3333, 0.5, 0.446], ["Si", 0.5, 0.8333, 0.446], ["Si", 0.5, 0.3333, 0.446], ["Si", 0.6667, 0.6667, 0.446], ["Si", 0.8333, 0.0, 0.446], ["Si", 0.6667, 0.1667, 0.446], ["Si", 0.8333, 0.5, 0.446], ["Si", 0.0, 0.8333, 0.446], ["Si", 0.0, 0.3333, 0.446], ["C", 1.0, 0.5, 0.432], ["C", 0.1667, 0.8333, 0.432], ["C", 0.0, 0.0, 0.432], ["C", 0.1667, 0.3333, 0.432], ["C", 0.3333, 0.6667, 0.432], ["C", 0.3333, 0.1667, 0.432], ["C", 0.5, 0.5, 0.432], ["C", 0.6667, 0.8333, 0.432], ["C", 0.5, 1.0, 0.432], ["C", 0.6667, 0.3333, 0.432], ["C", 0.8333, 0.6667, 0.432], ["C", 0.8333, 0.1667, 0.432], ["Si", 1.0, 0.5, 0.3895], ["Si", 0.1667, 0.8333, 0.3895], ["Si", 0.0, 0.0, 0.3895], ["Si", 0.1667, 0.3333, 0.3895], ["Si", 0.3333, 0.6667, 0.3895], ["Si", 0.3333, 0.1667, 0.3895], ["Si", 0.5, 0.5, 0.3895], ["Si", 0.6667, 0.8333, 0.3895], ["Si", 0.5, 1.0, 0.3895], ["Si", 0.6667, 0.3333, 0.3895], ["Si", 0.8333, 0.6667, 0.3895], ["Si", 0.8333, 0.1667, 0.3895], ["C", 0.1667, 0.6667, 0.3753], ["C", 0.3333, 0.0, 0.3753], ["C", 0.1667, 0.1667, 0.3753], ["C", 0.3333, 0.5, 0.3753], ["C", 0.5, 0.8333, 0.3753], ["C", 0.5, 0.3333, 0.3753], ["C", 0.6667, 0.6667, 0.3753], ["C", 0.8333, 0.0, 0.3753], ["C", 0.6667, 0.1667, 0.3753], ["C", 0.8333, 0.5, 0.3753], ["C", 0.0, 0.8333, 0.3753], ["C", 0.0, 0.3333, 0.3753], ["H", 0.1667, 0.6667, 0.3512], ["H", 0.3333, 0.0, 0.3512], ["H", 0.1667, 0.1667, 0.3512], ["H", 0.3333, 0.5, 0.3512], ["H", 0.5, 0.8333, 0.3512], ["H", 0.5, 0.3333, 0.3512], ["H", 0.6667, 0.6667, 0.3512], ["H", 0.8333, 0.0, 0.3512], ["H", 0.6667, 0.1667, 0.3512], ["H", 0.8333, 0.5, 0.3512], ["H", 0.0, 0.8333, 0.3512], ["H", 0.0, 0.3333, 0.3512], ["Si", 0.0027, 0.5023, 0.0016], ["Si", 0.1743, 0.8373, 0.9993], ["Si", 0.0013, 0.0001, 0.9978], ["Si", 0.1656, 0.3354, 0.0004], ["Si", 0.3422, 0.6715, 0.9976], ["Si", 0.3353, 0.1674, 0.0009], ["Si", 0.5031, 0.5015, 0.9994], ["Si", 0.6714, 0.8362, 0.0012], ["Si", 0.5031, 0.0003, 0.9998], ["Si", 0.6656, 0.3313, 0.0021], ["Si", 0.8348, 0.6638, 0.9987], ["Si", 0.8359, 0.1714, 0.9994], ["C", 0.1727, 0.6695, 0.0129], ["C", 0.3375, 0.0024, 0.0147], ["C", 0.1674, 0.1677, 0.0129], ["C", 0.3359, 0.5018, 0.0126], ["C", 0.5035, 0.8348, 0.0144], ["C", 0.5004, 0.3349, 0.0144], ["C", 0.6701, 0.6677, 0.0135], ["C", 0.8377, 0.0038, 0.0133], ["C", 0.668, 0.1662, 0.0145], ["C", 0.8341, 0.4998, 0.0145], ["C", 0.0024, 0.833, 0.0121], ["C", 0.0013, 0.3351, 0.0155], ["Si", 0.1684, 0.6674, 0.056], ["Si", 0.3343, 0.0003, 0.0567], ["Si", 0.1662, 0.1665, 0.0561], ["Si", 0.3337, 0.5007, 0.0559], ["Si", 0.5, 0.8335, 0.0565], ["Si", 0.4996, 0.3336, 0.0568], ["Si", 0.6673, 0.6667, 0.0563], ["Si", 0.8345, 0.0011, 0.0562], ["Si", 0.6668, 0.1661, 0.0567], ["Si", 0.8334, 0.5001, 0.0568], ["Si", 0.0002, 0.8331, 0.0557], ["Si", 0.9997, 0.3331, 0.0571], ["C", 0.1667, 0.5, 0.0706], ["C", 0.3333, 0.8333, 0.0706], ["C", 0.1667, 1.0, 0.0706], ["C", 0.3333, 0.3333, 0.0706], ["C", 0.5, 0.6667, 0.0706], ["C", 0.5, 0.1667, 0.0706], ["C", 0.6667, 0.5, 0.0706], ["C", 0.8333, 0.8333, 0.0706], ["C", 0.6667, 1.0, 0.0706], ["C", 0.8333, 0.3333, 0.0706], ["C", 0.0, 0.6667, 0.0706], ["C", 0.0, 0.1667, 0.0706], ["Si", 0.1667, 0.5, 0.1132], ["Si", 0.3333, 0.8333, 0.1132], ["Si", 0.1667, 1.0, 0.1132], ["Si", 0.3333, 0.3333, 0.1132], ["Si", 0.5, 0.6667, 0.1132], ["Si", 0.5, 0.1667, 0.1132], ["Si", 0.6667, 0.5, 0.1132], ["Si", 0.8333, 0.8333, 0.1132], ["Si", 0.6667, 1.0, 0.1132], ["Si", 0.8333, 0.3333, 0.1132], ["Si", 0.0, 0.6667, 0.1132], ["Si", 0.0, 0.1667, 0.1132], ["C", 0.1667, 0.6667, 0.1273], ["C", 0.3333, 0.0, 0.1273], ["C", 0.1667, 0.1667, 0.1273], ["C", 0.3333, 0.5, 0.1273], ["C", 0.5, 0.8333, 0.1273], ["C", 0.5, 0.3333, 0.1273], ["C", 0.6667, 0.6667, 0.1273], ["C", 0.8333, 0.0, 0.1273], ["C", 0.6667, 0.1667, 0.1273], ["C", 0.8333, 0.5, 0.1273], ["C", 0.0, 0.8333, 0.1273], ["C", 0.0, 0.3333, 0.1273], ["Si", 0.1667, 0.6667, 0.1697], ["Si", 0.3333, 0.0, 0.1697], ["Si", 0.1667, 0.1667, 0.1697], ["Si", 0.3333, 0.5, 0.1697], ["Si", 0.5, 0.8333, 0.1697], ["Si", 0.5, 0.3333, 0.1697], ["Si", 0.6667, 0.6667, 0.1697], ["Si", 0.8333, 0.0, 0.1697], ["Si", 0.6667, 0.1667, 0.1697], ["Si", 0.8333, 0.5, 0.1697], ["Si", 0.0, 0.8333, 0.1697], ["Si", 0.0, 0.3333, 0.1697], ["C", 1.0, 0.5, 0.1838], ["C", 0.1667, 0.8333, 0.1838], ["C", 0.0, 0.0, 0.1838], ["C", 0.1667, 0.3333, 0.1838], ["C", 0.3333, 0.6667, 0.1838], ["C", 0.3333, 0.1667, 0.1838], ["C", 0.5, 0.5, 0.1838], ["C", 0.6667, 0.8333, 0.1838], ["C", 0.5, 1.0, 0.1838], ["C", 0.6667, 0.3333, 0.1838], ["C", 0.8333, 0.6667, 0.1838], ["C", 0.8333, 0.1667, 0.1838], ["Si", 1.0, 0.5, 0.2263], ["Si", 0.1667, 0.8333, 0.2263], ["Si", 0.0, 0.0, 0.2263], ["Si", 0.1667, 0.3333, 0.2263], ["Si", 0.3333, 0.6667, 0.2263], ["Si", 0.3333, 0.1667, 0.2263], ["Si", 0.5, 0.5, 0.2263], ["Si", 0.6667, 0.8333, 0.2263], ["Si", 0.5, 1.0, 0.2263], ["Si", 0.6667, 0.3333, 0.2263], ["Si", 0.8333, 0.6667, 0.2263], ["Si", 0.8333, 0.1667, 0.2263], ["C", 0.1667, 0.6667, 0.2405], ["C", 0.3333, 0.0, 0.2405], ["C", 0.1667, 0.1667, 0.2405], ["C", 0.3333, 0.5, 0.2405], ["C", 0.5, 0.8333, 0.2405], ["C", 0.5, 0.3333, 0.2405], ["C", 0.6667, 0.6667, 0.2405], ["C", 0.8333, 0.0, 0.2405], ["C", 0.6667, 0.1667, 0.2405], ["C", 0.8333, 0.5, 0.2405], ["C", 0.0, 0.8333, 0.2405], ["C", 0.0, 0.3333, 0.2405], ["H", 0.1667, 0.6667, 0.2645], ["H", 0.3333, 0.0, 0.2645], ["H", 0.1667, 0.1667, 0.2645], ["H", 0.3333, 0.5, 0.2645], ["H", 0.5, 0.8333, 0.2645], ["H", 0.5, 0.3333, 0.2645], ["H", 0.6667, 0.6667, 0.2645], ["H", 0.8333, 0.0, 0.2645], ["H", 0.6667, 0.1667, 0.2645], ["H", 0.8333, 0.5, 0.2645], ["H", 0.0, 0.8333, 0.2645], ["H", 0.0, 0.3333, 0.2645], ["Ti", 0.7966, 0.9772, 0.7269], ["O", 0.0122, 0.0001, 0.6531], ["O", 0.7274, 0.3476, 0.8616], ["O", 0.1682, 0.8503, 0.652], ["O", 0.0665, 0.2749, 0.8118], ["Ti", 0.4237, 0.784, 0.7864], ["Ti", 0.8279, 0.3699, 0.7487], ["O", 0.0013, 0.4925, 0.9647], ["O", 0.3648, 0.2089, 0.8681], ["O", 0.8954, 0.5398, 0.7686], ["O", 0.1014, 0.9806, 0.8508], ["O", 0.4388, 0.6431, 0.7014], ["Ti", 0.1443, 0.3516, 0.8888], ["O", 0.8662, 0.008, 0.7754], ["O", 0.9889, 0.6739, 0.6972], ["O", 0.1533, 0.5536, 0.7], ["Ti", 0.0059, 0.8409, 0.6814], ["O", 0.8033, 0.6711, 0.8556], ["O", 0.5107, 0.1346, 0.8381], ["O", 0.6033, 0.8534, 0.8002], ["O", 0.9502, 0.2701, 0.8654], ["O", 0.2861, 0.7108, 0.8157], ["O", 0.5159, 0.4919, 0.6515], ["O", 0.1417, 0.3414, 0.9639], ["O", 0.4811, 0.4418, 0.7551], ["Ti", 0.5034, 0.3456, 0.68], ["O", 0.9889, 0.1132, 0.7119], ["O", 0.1861, 0.9813, 0.913], ["O", 0.4999, 0.1405, 0.9122], ["N", 0.6443, 0.2394, 0.7676], ["O", 0.3257, 0.2893, 0.7025], ["Ti", 0.7299, 0.4716, 0.9381], ["Ti", 0.5428, 0.2753, 0.8818], ["Ti", 0.5038, 0.6157, 0.7384], ["O", 0.0638, 0.1594, 0.9031], ["Ti", 0.0131, 0.7973, 0.8638], ["O", 0.8597, 0.3928, 0.7066], ["Ti", 0.5442, 0.837, 0.9391], ["O", 0.5702, 0.7208, 0.9069], ["N", 0.7808, 0.7279, 0.7978], ["Si", 0.2221, 0.0134, 0.774], ["N", 0.502, 0.0135, 0.6544], ["Si", 0.6892, 0.6026, 0.8261], ["O", 0.6408, 0.4391, 0.8169], ["O", 0.3379, 0.1595, 0.9637], ["Si", 0.0029, 0.3509, 0.9504], ["O", 0.675, 0.8421, 0.9642], ["O", 0.9999, 0.6129, 0.8809], ["Si", 0.314, 0.677, 0.6889], ["Si", 0.9492, 0.301, 0.8292], ["Ti", 0.9028, 0.4177, 0.8804], ["N", 0.5108, 0.9989, 0.9602], ["Ti", 0.1579, 0.6428, 0.8453], ["O", 0.2825, 0.0005, 0.8061], ["Ti", 0.0415, 0.2138, 0.7728], ["O", 0.9859, 0.4686, 0.8318], ["O", 0.023, 0.7209, 0.8243], ["N", 0.1643, 0.994, 0.6978], ["O", 0.1722, 0.1345, 0.7761], ["O", 0.1525, 0.2975, 0.6543], ["Si", 0.9956, 0.5288, 0.6893], ["O", 0.6595, 0.0012, 0.9142], ["Ti", 0.7149, 0.7822, 0.87], ["O", 0.3789, 0.6323, 0.7624], ["Ti", 0.3287, 0.0188, 0.9403], ["O", 0.9856, 0.5003, 0.6534], ["Ti", 0.6594, 0.1439, 0.677], ["O", 0.3781, 0.6929, 0.9608], ["O", 0.8927, 0.8462, 0.8949], ["O", 0.4317, 0.9238, 0.7628], ["O", 0.8245, 0.8315, 0.6977], ["O", 0.9312, 0.2915, 0.7603], ["Ti", 0.327, 0.9834, 0.6798], ["O", 0.8227, 0.6814, 0.6517], ["N", 0.844, 0.2001, 0.9607], ["O", 0.2048, 0.858, 0.9631], ["O", 0.9987, 0.9961, 0.9611], ["O", 0.6622, 0.788, 0.7421], ["N", 0.6012, 0.4545, 0.9068], ["O", 0.612, 0.5113, 0.7015], ["O", 0.04, 0.3971, 0.9152], ["Ti", 0.1299, 0.1568, 0.6833], ["O", 0.7873, 0.2088, 0.8163], ["Ti", 0.4891, 0.5281, 0.9222], ["O", 0.202, 0.5226, 0.8665], ["Ti", 0.5316, 0.0899, 0.7413], ["O", 0.5137, 0.5037, 0.9625], ["O", 0.3151, 0.4146, 0.9076], ["Ti", 0.9479, 0.7101, 0.787], ["O", 0.3415, 0.1713, 0.653], ["O", 0.6509, 0.3211, 0.9649], ["O", 0.6404, 0.7974, 0.6515], ["O", 0.5048, 0.1658, 0.7011], ["O", 0.8102, 0.165, 0.6532], ["Si", 0.7688, 0.8853, 0.8018], ["Ti", 0.3207, 0.2807, 0.7454], ["O", 0.6477, 0.3197, 0.6543], ["Ti", 0.6502, 0.2645, 0.8146], ["O", 0.3345, 0.8347, 0.6992], ["Ti", 0.0256, 0.9963, 0.92], ["O", 0.8236, 0.6365, 0.9619], ["O", 0.1922, 0.342, 0.7496], ["O", 0.7884, 0.357, 0.9169], ["O", 0.0854, 0.8589, 0.7647], ["N", 0.6814, 0.0558, 0.7167], ["O", 0.3225, 0.6698, 0.6528], ["Ti", 0.6676, 0.1455, 0.9357], ["O", 0.576, 0.6372, 0.8447], ["Ti", 0.2939, 0.0278, 0.8463], ["Ti", 0.678, 0.6815, 0.6757], ["O", 0.2271, 0.8419, 0.863], ["O", 0.3503, 0.1061, 0.7495], ["O", 0.7937, 0.9165, 0.8395]]}, "definitions": "The barrier for holes is the channel's valence edge less the insulator's, and that for electrons is the insulator's conduction edge less the channel's. By our own rule, the glass's valence edge passes over one filled level for every 20 anions, which in oxides usually puts it 0.2 to 0.7 eV under the highest, and with nitrogen can put it further. Its conduction edge passes over up to as many empty levels that are spread over fewer than ten atoms.", "run_times": ["r²SCAN and HSE06 on the channel's crystal (8 atoms): 8 s on 16 vCPUs (Intel Xeon).", "melt, quench and vibrations of the glass with PET-MAD, 6 runs (102 atoms): 1,655 to 2,467 s each on 4 vCPUs (AMD EPYC).", "r²SCAN relaxation of the glass in the DFT code, 6 runs (102 atoms): 143 to 379 s each on 16 vCPUs (AMD EPYC, Intel Xeon).", "levels of the glass in the DFT code, once with HSE06 and twice with dielectric-dependent PBE0, 6 runs (102 atoms): 258 to 703 s each on 16 vCPUs (AMD EPYC, Intel Xeon).", "melt and quench of the insulator on the channel with PET-MAD, 10 runs (281 atoms): 1,160 to 2,213 s each on 16 vCPUs (AMD EPYC).", "r²SCAN relaxation of the stack in the DFT code, 10 runs (377 atoms): 191 to 463 s each on 16 vCPUs (AMD EPYC, Intel Xeon)."]}